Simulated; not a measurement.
{"formula": "ZnC8O4F4·4H2O", "space_group": "P-1", "property": "band gap under pressure", "method": {"name": "r²SCAN+rVV10, from cells of slightly less and more volume with the shape and atoms relaxed, at 0 K", "program": "dft", "known_error": "In our tests of r²SCAN on nine mostly stiff crystals without moments, the gap's dE/d ln V was on average 1.0 eV from the measured one and its dE/dP 7 meV per GPa, though a soft crystal's error per GPa can be many times that."}, "notes": ["Its molecules, chains or layers are only weakly bound to one another, so the modulus, and any slope per GPa, is rough.", "The remaining notes are on the crystal's structure and ground state.", "The gap in r²SCAN+rVV10 is typically 20 to 30% too narrow, by our tests."], "values": {"gap_slope_with_pressure_meV_per_GPa": -129, "gap_slope_with_log_volume_eV": 2.96, "least_direct_gap_slope_with_log_volume_eV": 2.96, "hydrostatic_bulk_modulus_GPa": 22.9}, "structure": {"cell": {"a": 5.04, "b": 6.481, "c": 8.954, "alpha": 73.26, "beta": 91.04, "gamma": 74.15}, "sites": [["Zn", "1a", 0, 0, 0], ["H", "2i", 0.1604, 0.1773, 0.209], ["H", "2i", 0.1853, 0.5916, 0.0847], ["H", "2i", 0.3138, 0.6596, 0.9277], ["H", "2i", 0.4225, -0.0049, 0.1815], ["C", "2i", 0.1843, 0.3673, 0.7638], ["C", "2i", 0.3421, 0.438, 0.6265], ["C", "2i", 0.3838, 0.3272, 0.513], ["C", "2i", 0.4593, 0.6134, 0.6087], ["O", "2i", 0.0204, 0.5201, 0.8052], ["O", "2i", 0.2283, 0.1586, 0.8269], ["O", "2i", 0.2207, 0.0366, 0.1837], ["O", "2i", 0.2927, 0.6925, 0.0263], ["F", "2i", 0.2669, 0.165, 0.5168], ["F", "2i", 0.4297, 0.7276, 0.7135]], "relaxed_in": "r²SCAN+rVV10", "starting_structure": "a measured one from the Crystallography Open Database"}, "ground_state": {"method": "r²SCAN+rVV10", "program": "dft", "energy_above_hull_meV_per_atom": 202, "band_gap_eV": 3.54, "magnetic_order": "none"}, "notes_on_the_results": {"notes": ["With 2% less and more volume (steps of 0.02 in ln V), and the shape and atoms relaxed, the pressure changes by +0.49 and −0.42 GPa, which is a bulk modulus of 22.9 GPa. Each 1% of volume changes a by 0.40%, b by 0.00% and c by 0.48%, and the angles too.", "The r²SCAN+rVV10 gap changes by −62 meV when squeezed and by +57 meV when stretched, so dE/d ln V is 2.96 eV and dE/dP is −129.5 meV per GPa.", "The gap stays direct, so the least direct gap has nearly the same slope.", "The remaining notes are on the crystal's structure and ground state.", "Its volume ends 8% smaller than in the measured structure from which it began. The calculation leaves out thermal and zero-point expansion."]}, "run_times": {"this_property": ["r²SCAN+rVV10 relaxation in a fixed cell, 9 runs (29 atoms, 160 k-points): from 16 s (1 step) to 56 s (7 steps) on 16 vCPUs (AMD EPYC), summing to 6.0 min.", "r²SCAN+rVV10 single point with band energies, 3 runs (29 atoms, bands at 69 k-points): from 12 s (40 k-points) to 15 s (48 k-points) on 16 vCPUs (AMD EPYC), summing to 39 s.", "Together these used 1.8 vCPU-hours."]}}